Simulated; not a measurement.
{"formula": "CsZnAlF6", "space_group": "Imma", "property": "refractive index and optical absorption", "method": {"name": "r²SCAN by independent particles, moved to HSE06's gap, without excitons, local fields, phonons or spin–orbit coupling", "program": "dft", "known_error": "In our tests on 54 crystals with direct gaps over 1.2 eV, it missed the refractive index measured below the gap by 3% on average, while Abbe numbers were about a quarter too high, and absorption near the edge was often only half the measured."}, "notes": ["The onsets rest on HSE06's gap, which is too narrow in such halides, and leave out excitons, which lower a real edge and so take back part of that error. In our tests on five, that gap lay from 1.5 eV under the measured edge of absorption to 0.3 above it.", "The remaining notes are on the crystal's structure and ground state.", "The gap of a halide in r²SCAN is typically 25 to 35% too narrow, by our tests."], "structure": {"cell": {"a": 7.079, "b": 7.234, "c": 10.142}, "sites": [["Cs", "4e", 0, 0.25, 0.6202], ["Zn", "4a", 0, 0, 0], ["Al", "4c", 0.25, 0.25, 0.25], ["F", "4e", 0, 0.25, 0.2955], ["F", "4e", 0, 0.25, 0.9201], ["F", "16j", 0.2102, 0.0738, 0.1287]], "relaxed_in": "r²SCAN", "starting_structure": "a calculated one from the Alexandria database"}, "values": {"refractive_index_at_long_wavelengths": 1.45, "electronic_permittivity": 2.1, "refractive_index_at_589_nm": 1.46, "birefringence_at_long_wavelengths": 0.002, "birefringence_at_589_nm": 0.002, "abbe_number": 110, "onset_of_direct_absorption_at_1_per_μm_eV": 9.03, "onset_above_band_gap_eV": 1.47, "onset_of_direct_absorption_at_10_per_μm_eV": 9.56, "direct_absorption_at_589_nm_per_μm": 0, "efficiency_of_an_ideal_solar_cell_0.5_μm_thick_by_direct_absorption_percent": 0.0}, "ground_state": {"method": "r²SCAN", "program": "dft", "energy_above_hull_meV_per_atom": 0, "magnetic_order": "none"}, "notes_on_the_results": {"notes": ["Every transition is moved up by 1.69 eV, which makes the least direct gap 7.56 eV, as in HSE06. That is also its band gap.", "The transition across r²SCAN's least direct gap, at Γ, is forbidden or nearly so: its Kane energy 2|p|²/m is under 0.01 eV. The first transition at that point whose mean Kane energy is 1 eV or more lies 1.63 eV higher.", "Direct absorption that is under 1 per μm, but can still matter in a thick piece, begins at the least direct gap of 7.56 eV.", "Some polarisation reaches 1 per μm at 8.97 eV, and at 9.10 eV all of them do, a spread of 0.12 eV. By axis, it is first reached at 9.10 eV along a, 8.97 eV along b and 9.05 eV along c.", "Up to 15 eV, the mean ε₂, smoothed by 0.1 eV, has peaks of 0.90 at 10.6 eV and 1.2 at 12.5 eV."]}, "run_times": {"this_property": ["HSE06 single point with band energies (18 atoms, 3×3×3 k-mesh, bands at 4 k-points): 13 s on 16 vCPUs (AMD EPYC).", "r²SCAN single point with independent-particle optics (18 atoms, 72 k-points, 36-point k-mesh for the optics, 126 bands, k·p interpolation between the k-points): 99 s on 4 vCPUs (Intel Xeon).", "r²SCAN single point with independent-particle optics (18 atoms, 72 k-points, 1 k-point for the optics, 38 empty bands): 27 s on 4 vCPUs (Intel Xeon).", "Together these used 12 vCPU-minutes."]}}